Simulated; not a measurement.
{"formula": "La2Ti2O7", "space_group": "P2_1", "property": "a calculation that gave no result", "of": "relaxed structure and ground state", "method": {"name": "HSE06", "program": "VASP 6.6.1", "in_general": "The crystal is relaxed with density functional theory in VASP, a plane-wave PAW code, using HSE06, a hybrid functional with a quarter of exact exchange at short range, with spin. DFT starts from a learned potential's guess (PET-MAD or PET-OMat) where that lies near the starting structure, and from the starting structure too where the guess goes far. A few collinear magnetic orders are tried wherever a moment survives, and the relaxation keeps the starting symmetry unless such an order lowers it. All this is at 0 K, for perfectly ordered crystals, without zero-point energy, spin–orbit coupling, a Hubbard U or long-range dispersion forces. VASP gives the energies, forces and stresses, and our own optimiser moves the atoms and the cell, with the stress corrected for the finite cutoff."}, "notes": ["Its times may leave out other runs that it had begun."], "structure": {"relaxed_in": null, "starting_structure": "a measured one from the Crystallography Open Database", "before_relaxation": {"space_group": "P2_1", "cell": {"a": 7.8, "b": 5.546, "c": 13.011, "beta": 98.6}, "sites": [["La", "2a", 0.1475, 0, 0.0836], ["La", "2a", 0.2259, 0.587, 0.4007], ["La", "2a", 0.2789, 0.0913, 0.6138], ["La", "2a", 0.3502, 0.5387, 0.8909], ["Ti", "2a", 0.032, 0.5783, 0.6191], ["Ti", "2a", 0.078, 0.0467, 0.8228], ["Ti", "2a", 0.4167, 0.5438, 0.1737], ["Ti", "2a", 0.4729, 0.0815, 0.38], ["O", "2a", 0.03, 0.3173, 0.516], ["O", "2a", 0.033, 0.8813, 0.687], ["O", "2a", 0.089, 0.7873, 0.909], ["O", "2a", 0.098, 0.3723, 0.726], ["O", "2a", 0.121, 0.2633, 0.932], ["O", "2a", 0.175, 0.6203, 0.2], ["O", "2a", 0.224, 0.0423, 0.391], ["O", "2a", 0.275, 0.6433, 0.59], ["O", "2a", 0.327, 0.0183, 0.812], ["O", "2a", 0.387, 0.2723, 0.102], ["O", "2a", 0.401, 0.7523, 0.06], ["O", "2a", 0.441, 0.3863, 0.311], ["O", "2a", 0.479, 0.3153, 0.52], ["O", "2a", 0.483, 0.8783, 0.271]]}}, "notes_on_the_results": {"notes": ["It was stopped before it finished."]}, "run_times": {"this_calculation": ["The learned potential PET-MAD, first guess at the structure, which DFT may not use (44 atoms): 22 s on 4 vCPUs (AMD EPYC).", "VASP, r²SCAN single point (44 atoms, 12 k-points, spin-polarised, light settings): 71 min on 16 vCPUs (AMD EPYC).", "The learned potential PET-OMat, finite-difference Hessian to precondition DFT's relaxation (44 atoms): 40 s on 4 vCPUs (AMD EPYC).", "VASP, r²SCAN relaxation (44 atoms, 12 k-points, 4 steps): 87 min on 16 vCPUs (AMD EPYC).", "VASP, r²SCAN single point, unfinished (44 atoms, 48 k-points): 6.0 h on 16 vCPUs (AMD EPYC).", "Together these used 138 vCPU-hours."]}}